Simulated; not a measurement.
{"formula": "CaSnBi2", "space_group": "P4/mmm", "property": "band gap", "method": {"name": "HSE06, without phonons or spin–orbit coupling, but for the values that name the coupling", "program": "dft", "known_error": "In our tests HSE06 closed several narrow gaps, of up to 0.3 eV, and an optical one of 0.75 eV. A zero can also be false where the real crystal has a lower symmetry."}, "structure": {"cell": {"a": 4.262, "c": 6.565}, "sites": [["Ca", "1a", 0, 0, 0], ["Sn", "1b", 0, 0, 0.5], ["Bi", "2h", 0.5, 0.5, 0.2456]], "relaxed_in": "r²SCAN+rVV10", "starting_structure": "a calculated one from the Alexandria database"}, "values": {"band_gap_eV": 0.0, "band_gap_with_spin_orbit_eV": 0.0}, "ground_state": {"method": "r²SCAN+rVV10", "program": "dft", "energy_above_hull_meV_per_atom": 122, "band_gap_eV": 0.0, "band_gap_with_spin_orbit_eV": 0.0, "magnetic_order": "none"}, "notes_on_the_results": {"notes": ["When HSE06 is made self-consistent with spin–orbit coupling, there is still no gap."]}, "run_times": {"this_property": ["HSE06 single point with band energies (4 atoms, 128 k-points, bands at 4 k-points): 19 s on 16 vCPUs (Intel Xeon).", "r²SCAN+SOC single point with band energies (4 atoms, 216 k-points, with a search for the band edges over many further k-points): 10 s on 16 vCPUs (Intel Xeon).", "HSE06+SOC single point with band energies (4 atoms, 128 k-points, bands at 2 k-points): 1.7 min on 16 vCPUs (Intel Xeon).", "r²SCAN single point, 2 runs (4 atoms): 7 s (72 k-points) and 23 s (1,694 k-points) on 4 vCPUs (Intel Xeon).", "r²SCAN single point with band energies (4 atoms, 384 k-points, bands at 186 k-points): 15 s on 4 vCPUs (Intel Xeon).", "Together these used 38 vCPU-minutes."]}}